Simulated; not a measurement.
{"material": "amorphous SiO₂/largely crystalline HfO₂ with an oxide layer of 75% Ba and 25% Y", "family": "dipole layers between amorphous silica and largely crystalline hafnia", "design": {"dopant": "Ba", "codopant": "Y", "share": 25}, "added_cations_1e14_per_cm2": {"Ba": 5.44, "Y": 1.81}, "method": "Learned potentials made this structure. NEP89 quenched the two films, and PET-MAD relaxed them, and then, with every mass set to 25 u, melted the middle of the stack at 5000 K, held it at 3200 K for 4.5 ps, cooled it to 1400 K in 9 ps and then to 100 K, and relaxed it. r²SCAN at 500 eV (PAW, Γ point, dipole correction) then relaxed it for up to 12 steps, towards 0.12 eV/Å. Atoms tagged 0 stayed where the potentials put them, and those tagged 2 moved as one body. The undoped stacks' and crystalline oxides' values were calculated beforehand in the DFT code, with the same PAW files. A threshold shift is the vacuum step of a blank, which is the same stack with a layer of HfO₂, less this stack's.", "check_against_measurements": "This method missed its check: for six elements, differences between mean shifts were 0.32 V off, where 0.25 was allowed and predicting no change gives 0.44. That supports a large change's direction, and not its size. The other quantities are unchecked. No measured shift was compared for Ba. Measured with Y alone, in other stacks: −0.14 V for 0.1 nm of its oxide, and −0.22 V for 0.7 nm (Zheng et al., IEEE Transactions on Electron Devices, 2022).", "limits": "There is no silicon channel, gate metal or fixed charge, and the layer was put at the interface by hand. The potentials have no explicit long-range electrostatics. PET-MAD's energies favour large dipoles more than r²SCAN's do, so it probably exaggerates differences between layers. The slab's free faces can set its gap. The melt's height is fixed by an assumed volume for each oxide, which the added thickness mostly repeats.", "note": "This is one small glass. Its step scatters from glass to glass by 0.6 to 1.2 V, depending on the layer, so only the mean of many is a prediction. A state's shares are as the DFT code divides it among the atoms, and another division would give other shares.", "zero_of_the_shifts": "The blank only adds HfO₂ to HfO₂, which should shift nothing, yet its vacuum step lies 0.26 ± 0.05 V from that of the stack with no layer, for an unknown cause. So the zero of these shifts is unsure by about that much, and those from the blank were mostly more negative than the measured ones.", "threshold_shift_of_all_cells_V": {"mean": -1.22, "standard_error": 0.086, "cells": 128, "mean_from_the_stack_with_no_layer": -0.955}, "r2SCAN": {"vacuum_step_hafnia_less_silica_eV": -0.151, "slab_gap_eV": 4.349, "highest_filled_state_shares": {"Si": 0.0, "O": 0.96, "Hf": 0.04, "Ba": 0.0, "Y": 0.0}, "lowest_empty_state_shares": {"Si": 0.1, "O": 0.63, "Hf": 0.14, "Ba": 0.11, "Y": 0.01}, "threshold_shift_V": -1.267, "largest_force_left_eV_per_angstrom": 0.103, "dopants": {"Ba": {"effective_coordination_number": 5.37, "oxygen_bond_angstrom": 2.717, "share_of_its_oxygens_on_Si": 0.61, "share_of_its_oxygens_on_Hf": 0.43}, "Y": {"effective_coordination_number": 5.74, "oxygen_bond_angstrom": 2.26, "share_of_its_oxygens_on_Si": 0.33, "share_of_its_oxygens_on_Hf": 0.75}}, "Si_O_Si_bridges": 43, "oxygens_on_one_Si": 11, "O_O_bonds": 0}, "structure_from_the_learned_potentials": {"cell_angstrom": [10.5, 10.5, 30.0], "elements": "Si O O Si Si Si Si O O Si Si O Si O O O O O O Si O O Si O O O O Si O Si O Si O O O O O O Si O O O Si O Si O Si Si O Si O Si Si O O Si O O O O O O O Si O Si O O O O O O O O O Hf Hf Hf O O O Hf O Hf O Hf O Hf Hf Hf O O O Hf O O Hf Hf O O Hf Hf O O O Hf O O Hf O O Hf O O O O O Hf Hf O O Hf O O Hf O O Hf Hf O O O O O O O O O O O Hf O O O O Ba Ba O O Ba O O O O Ba O Ba O Ba Y Y", "tags": "00011000001101010111011001100101111101110100111110001101111001001010101012121222221222212211211211212121112211121121212211221222211121121121112211111111111111111", "positions_angstrom": [[0.76, 0.581, 6.14], [4.452, 4.374, 8.306], [8.65, 3.185, 7.029], [3.35, 3.699, 14.341], [9.939, 4.863, 10.75], [4.683, 7.5, 6.839], [5.706, 1.906, 6.232], [0.191, 9.733, 6.847], [2.17, 0.05, 5.488], [8.631, 1.666, 6.44], [6.236, 6.447, 10.739], [4.812, 7.259, 10.614], [9.533, 9.768, 7.989], [0.012, 2.232, 13.986], [4.379, 6.017, 6.227], [0.099, 3.729, 11.698], [1.183, 1.844, 7.065], [1.547, 10.471, 10.912], [8.553, 5.191, 11.472], [3.556, 7.285, 16.38], [5.341, 3.475, 5.968], [5.819, 10.428, 9.653], [5.206, 3.973, 12.033], [3.704, 10.429, 7.743], [3.813, 7.754, 8.195], [3.792, 0.282, 12.285], [0.363, 6.176, 10.683], [9.352, 4.511, 7.633], [2.787, 3.875, 6.329], [0.929, 2.952, 12.862], [4.206, 8.718, 5.849], [7.687, 5.468, 12.834], [10.08, 9.989, 9.442], [8.608, 5.774, 14.099], [6.64, 4.274, 13.023], [4.864, 7.065, 15.472], [7.197, 1.58, 5.69], [6.794, 6.823, 12.254], [3.322, 4.214, 9.489], [5.927, 4.868, 10.769], [8.646, 0.603, 7.682], [3.844, 3.756, 10.923], [1.56, 3.396, 7.277], [2.054, 3.38, 8.822], [3.452, 7.198, 9.681], [1.797, 3.98, 13.824], [1.075, 7.385, 11.503], [2.767, 0.969, 11.185], [2.358, 7.964, 10.619], [7.62, 7.162, 7.988], [9.89, 1.242, 5.447], [4.726, 0.668, 8.773], [4.849, 1.217, 13.173], [2.031, 2.121, 12.045], [8.622, 8.436, 7.985], [10.487, 10.072, 10.999], [7.189, 6.854, 9.514], [3.604, 1.31, 9.842], [3.162, 8.842, 16.397], [9.582, 4.357, 9.229], [0.354, 4.46, 6.998], [10.459, 8.57, 11.637], [4.675, 0.869, 5.513], [4.265, 4.461, 6.682], [9.412, 0.472, 11.746], [3.661, 10.243, 6.117], [2.802, 5.746, 9.586], [8.454, 5.859, 7.404], [1.541, 7.001, 12.983], [5.608, 1.663, 7.85], [5.511, 2.299, 12.122], [6.298, 7.531, 7.101], [7.909, 4.297, 19.774], [6.602, 1.597, 24.551], [7.866, 8.445, 20.499], [5.164, 1.596, 23.025], [3.088, 3.353, 20.53], [10.42, 5.091, 23.021], [6.276, 10.345, 22.738], [9.047, 5.09, 24.489], [3.75, 6.851, 22.546], [10.414, 1.595, 23.022], [6.239, 7.197, 18.986], [5.162, 8.597, 23.031], [3.748, 10.349, 22.543], [7.75, 10.344, 24.123], [9.009, 3.336, 22.538], [1.134, 6.77, 20.503], [7.752, 6.843, 24.123], [7.753, 3.34, 24.121], [8.778, 1.289, 15.98], [2.147, 6.456, 15.941], [3.791, 8.601, 24.503], [9.845, 4.596, 18.94], [10.265, 5.229, 20.832], [9.002, 6.846, 22.538], [3.25, 10.079, 20.34], [6.326, 9.309, 19.388], [1.35, 8.596, 24.55], [0.938, 6.105, 18.603], [2.5, 6.846, 24.128], [6.058, 3.338, 19.657], [6.285, 3.344, 22.73], [9.759, 0.025, 18.577], [8.792, 6.321, 18.617], [0.806, 1.476, 19.044], [1.036, 3.343, 22.73], [6.608, 5.092, 24.551], [8.001, 1.033, 17.825], [6.51, 2.335, 18.009], [1.273, 1.58, 16.87], [2.501, 3.343, 24.124], [3.648, 6.454, 17.835], [2.556, 8.142, 20.114], [1.029, 6.845, 22.737], [4.653, 10.374, 19.016], [1.027, 10.346, 22.737], [7.599, 6.385, 20.259], [2.497, 10.347, 24.127], [9.043, 8.596, 24.493], [4.189, 3.923, 18.937], [2.297, 4.884, 17.453], [3.792, 1.596, 24.499], [3.758, 3.342, 22.542], [10.36, 2.543, 16.041], [6.277, 6.846, 22.74], [1.356, 5.093, 24.55], [10.414, 8.596, 23.023], [5.168, 5.093, 23.026], [10.245, 1.326, 20.814], [1.466, 3.523, 18.976], [10.496, 8.513, 20.881], [8.999, 10.346, 22.536], [4.984, 8.69, 20.903], [5.001, 2.14, 20.816], [6.603, 8.595, 24.553], [2.355, 1.52, 20.552], [4.245, 4.551, 13.293], [1.35, 1.599, 24.552], [5.745, 5.217, 20.831], [9.178, 10.089, 20.494], [0.309, 4.506, 16.537], [3.796, 5.094, 24.495], [9.042, 1.59, 24.496], [1.979, 10.384, 18.788], [7.36, 7.12, 16.459], [3.944, 0.805, 16.766], [3.295, 3.929, 15.946], [3.908, 2.126, 14.217], [8.556, 10.133, 14.069], [5.812, 0.194, 13.912], [9.75, 7.992, 15.424], [7.05, 9.735, 17.489], [7.456, 0.468, 19.843], [7.545, 1.581, 10.246], [2.587, 5.345, 20.746], [0.725, 8.612, 17.455], [9.554, 2.663, 18.134], [4.195, 8.138, 13.224], [4.272, 6.685, 20.02], [0.254, 6.29, 14.692]]}, "structure_after_r2SCAN": {"cell_angstrom": [10.5, 10.5, 30.0], "elements": "Si O O Si Si Si Si O O Si Si O Si O O O O O O Si O O Si O O O O Si O Si O Si O O O O O O Si O O O Si O Si O Si Si O Si O Si Si O O Si O O O O O O O Si O Si O O O O O O O O O Hf Hf Hf O O O Hf O Hf O Hf O Hf Hf Hf O O O Hf O O Hf Hf O O Hf Hf O O O Hf O O Hf O O Hf O O O O O Hf Hf O O Hf O O Hf O O Hf Hf O O O O O O O O O O O Hf O O O O Ba Ba O O Ba O O O O Ba O Ba O Ba Y Y", "tags": "00011000001101010111011001100101111101110100111110001101111001001010101012121222221222212211211211212121112211121121212211221222211121121121112211111111111111111", "positions_angstrom": [[0.76, 0.581, 6.14], [4.452, 4.374, 8.306], [8.65, 3.185, 7.029], [3.508, 3.86, 14.23], [10.006, 5.064, 10.646], [4.683, 7.5, 6.839], [5.706, 1.906, 6.232], [0.191, 9.733, 6.847], [2.17, 0.05, 5.488], [8.631, 1.666, 6.44], [6.252, 6.458, 10.717], [4.793, 7.204, 10.595], [9.533, 9.768, 7.989], [-0.045, 2.589, 13.677], [4.379, 6.017, 6.227], [0.499, 4.15, 11.507], [1.183, 1.844, 7.065], [1.568, 10.633, 10.789], [8.657, 5.179, 11.479], [3.766, 7.543, 16.063], [5.341, 3.475, 5.968], [5.806, 10.426, 9.657], [5.308, 4.034, 11.957], [3.704, 10.429, 7.743], [3.813, 7.754, 8.195], [3.809, 0.408, 12.198], [0.17, 6.517, 10.411], [9.352, 4.511, 7.633], [2.787, 3.875, 6.329], [1.053, 3.222, 12.705], [4.206, 8.718, 5.849], [7.764, 5.499, 12.809], [10.102, 9.956, 9.425], [8.69, 5.857, 14.054], [6.732, 4.288, 12.97], [5.086, 7.285, 15.184], [7.197, 1.58, 5.69], [6.85, 6.828, 12.203], [3.31, 4.238, 9.48], [6.034, 4.868, 10.682], [8.646, 0.603, 7.682], [3.903, 3.827, 10.889], [1.56, 3.396, 7.277], [2.054, 3.38, 8.822], [3.43, 7.202, 9.664], [1.931, 4.084, 13.808], [1.036, 7.524, 11.367], [2.79, 1.102, 11.107], [2.345, 8.072, 10.499], [7.62, 7.162, 7.988], [9.89, 1.242, 5.447], [4.726, 0.668, 8.773], [4.92, 1.316, 13.036], [2.081, 2.258, 11.959], [8.622, 8.436, 7.985], [10.521, 10.224, 10.952], [7.204, 6.894, 9.51], [3.64, 1.418, 9.773], [3.338, 9.089, 15.926], [9.582, 4.357, 9.229], [0.354, 4.46, 6.998], [10.548, 8.785, 11.713], [4.675, 0.869, 5.513], [4.265, 4.461, 6.682], [9.443, 0.678, 11.614], [3.661, 10.243, 6.117], [2.742, 5.762, 9.571], [8.454, 5.859, 7.404], [1.531, 6.94, 12.756], [5.608, 1.663, 7.85], [5.601, 2.364, 11.975], [6.298, 7.531, 7.101], [8.116, 4.672, 19.283], [6.877, 1.949, 24.175], [8.12, 8.789, 20.145], [5.439, 1.948, 22.649], [3.308, 3.684, 20.207], [10.695, 5.443, 22.645], [6.552, 10.697, 22.362], [9.322, 5.442, 24.113], [4.026, 7.203, 22.169], [10.689, 1.948, 22.646], [6.49, 7.531, 18.654], [5.437, 8.949, 22.654], [4.024, 10.701, 22.166], [8.025, 10.696, 23.747], [9.284, 3.688, 22.161], [1.365, 7.12, 20.138], [8.027, 7.196, 23.747], [8.028, 3.693, 23.745], [8.967, 1.59, 15.675], [2.401, 6.651, 15.653], [4.066, 8.953, 24.127], [10.089, 4.945, 18.533], [10.493, 5.582, 20.45], [9.278, 7.198, 22.162], [3.499, 10.412, 19.988], [6.584, 9.634, 19.022], [1.625, 8.948, 24.174], [1.204, 6.453, 18.248], [2.775, 7.198, 23.751], [6.258, 3.732, 19.238], [6.56, 3.696, 22.354], [10.003, 0.35, 18.22], [9.077, 6.728, 18.287], [1.046, 1.792, 18.684], [1.311, 3.696, 22.354], [6.883, 5.444, 24.174], [8.206, 1.385, 17.51], [6.704, 2.685, 17.619], [1.451, 1.897, 16.492], [2.776, 3.696, 23.748], [3.903, 6.829, 17.559], [2.801, 8.492, 19.772], [1.304, 7.198, 22.361], [4.908, 10.691, 18.676], [1.302, 10.699, 22.36], [7.882, 6.733, 19.908], [2.772, 10.699, 23.751], [9.318, 8.948, 24.117], [4.354, 4.31, 18.558], [2.626, 5.19, 17.282], [4.068, 1.948, 24.123], [4.033, 3.694, 22.165], [10.517, 2.881, 15.743], [6.552, 7.199, 22.363], [1.631, 5.445, 24.174], [10.689, 8.948, 22.647], [5.444, 5.445, 22.65], [10.504, 1.661, 20.447], [1.682, 3.84, 18.675], [10.753, 8.868, 20.505], [9.274, 10.698, 22.16], [5.242, 9.046, 20.55], [5.246, 2.53, 20.412], [6.878, 8.947, 24.177], [2.61, 1.842, 20.192], [4.357, 4.714, 13.157], [1.625, 1.951, 24.175], [6.001, 5.553, 20.478], [9.423, 10.428, 20.133], [0.422, 4.832, 16.341], [4.071, 5.447, 24.119], [9.318, 1.943, 24.12], [2.256, 10.724, 18.4], [7.53, 7.316, 16.178], [4.134, 1.05, 16.48], [3.558, 4.127, 15.808], [4.03, 2.287, 14.048], [8.624, 10.322, 13.957], [5.866, 0.287, 13.775], [9.905, 8.22, 15.178], [7.292, 10.067, 17.133], [7.693, 0.803, 19.496], [7.542, 1.708, 10.173], [2.831, 5.693, 20.369], [0.933, 8.94, 17.122], [9.757, 2.962, 17.808], [4.201, 8.33, 13.069], [4.53, 7.059, 19.735], [0.366, 6.455, 14.578]]}, "run_times": ["melt and quench of 2 cells with the learned potential PET-MAD, 64 runs (161 atoms): 1,936 to 6,638 s each on 4 vCPUs (AMD EPYC, Intel Xeon).", "r²SCAN relaxation, 128 runs (161 atoms): 107 to 960 s each on 16 vCPUs (AMD EPYC, Intel Xeon).", "HSE06 single point, 4 runs (161 atoms): 423 to 945 s each on 16 vCPUs (AMD EPYC, Intel Xeon)."]}